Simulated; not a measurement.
{"formula": "Tb3NiSi2", "space_group": "Pnma", "property": "magnetic moments under pressure", "method": {"name": "r²SCAN, from cells of slightly less and more volume with the shape and atoms relaxed, at 0 K", "program": "our DFT code", "known_error": "In our tests of r²SCAN on three strongly magnetic metals, the net moment's fall with pressure was within 12% of the measured one in two of them, but three times too small in YFe₂, and in 29 crystals whose d ln m/d ln V was 1 or more, another meta-GGA found no magnetic order in half, and typically differed by a factor of two in the rest; none of those tests used our PAW files with 4f in the core."}, "notes": ["The remaining notes are on the crystal's structure and ground state.", "Tb is calculated as trivalent, with its 4f electrons held in the core, so their moment and levels are left out. Its PAW file is pslibrary's, regenerated with an added f projector that was set by agreement with VASP."], "caution": "The crystal's structure or ground state is in some doubt; see the notes after the results.", "structure": {"cell": {"a": 11.323, "b": 4.119, "c": 11.301}, "sites": [["Tb", "4c", 0.0598, 0.25, 0.1251], ["Tb", "4c", 0.2149, 0.25, 0.8034], ["Tb", "4c", 0.3823, 0.25, 0.0576], ["Ni", "4c", 0.1285, 0.25, 0.3652], ["Si", "4c", 0.3021, 0.25, 0.493], ["Si", "4c", 0.4741, 0.25, 0.8137]], "relaxed_in": "r²SCAN", "starting_structure": "a calculated one from the Materials Project"}, "values": {"log_moment_slope_with_log_volume": null, "hydrostatic_bulk_modulus_GPa": 81.7}, "ground_state": {"method": "r²SCAN", "program": "our DFT code", "energy_above_hull_meV_per_atom": 0, "magnetic_order_without_4f_moments": "ferromagnetic", "kind_of_order_is_decided_in_this_method": false}, "notes_on_the_results": {"notes": ["With 2% less and more volume (steps of 0.02 in ln V), and the shape and atoms relaxed, in the same magnetic order, the pressure changes by +1.70 and −1.57 GPa, which is a bulk modulus of 81.7 GPa. Each 1% of volume changes a by 0.28%, b by 0.24% and c by 0.48%.", "The remaining notes are on the crystal's structure and ground state.", "The magnetic order is undecided, since a rougher run with opposed spins, which are slight within the atomic spheres, ended near or below parallel spins and wasn't followed up. DFT often gives a metal weak moments, outside its 4f shells, that the real one lacks, so this one's may not be real. In the real crystal, ordered 4f spins can induce such weak moments, and set their order."]}, "run_times": {"this_property": ["Our DFT code, r²SCAN relaxation in a fixed cell, 8 runs (24 atoms, 192 k-points, spin-polarised): from 66 s (1 step) to 4.5 min (4 steps) on 16 vCPUs, summing to 21 min."]}}